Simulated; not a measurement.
{"formula": "La3SbAs2", "space_group": "Immm", "property": "band gap", "method": {"name": "HSE06, without phonons or spin–orbit coupling, but for the values that name the coupling", "program": "dft", "known_error": "In our tests HSE06 closed several narrow gaps, of up to 0.3 eV, and an optical one of 0.75 eV. A zero can also be false where the real crystal has a lower symmetry."}, "caution": "The crystal's structure or ground state is in some doubt; see the notes after the results.", "structure": {"cell": {"a": 4.436, "b": 6.314, "c": 13.371}, "sites": [["La", "2a", 0, 0, 0], ["La", "4i", 0, 0, 0.3241], ["Sb", "2d", 0.5, 0, 0.5], ["As", "4j", 0.5, 0, 0.165]], "relaxed_in": "r²SCAN+rVV10", "starting_structure": "a calculated one from the Alexandria database"}, "values": {"band_gap_eV": 0.0, "band_gap_with_spin_orbit_eV": 0.0}, "ground_state": {"method": "r²SCAN+rVV10", "program": "dft", "energy_above_hull_meV_per_atom": 24, "band_gap_eV": 0.0, "band_gap_with_spin_orbit_eV": 0.0, "magnetic_order": "none"}, "notes_on_the_results": {"notes": ["The valence and conduction bands overlap, by at least 0.24 eV.", "When HSE06 is made self-consistent with spin–orbit coupling, any gap is still under 0.05 eV.", "The remaining notes are on the crystal's structure and ground state.", "The ground state's bands, in r²SCAN+rVV10, touch or overlap only slightly, and that functional can close a real gap."]}, "run_times": {"this_property": ["HSE06 single point with band energies (6 atoms, 72 k-points, bands at 6 k-points): 17 s on 16 vCPUs (AMD EPYC).", "HSE06+SOC single point (6 atoms, 72 k-points): 92 s on 16 vCPUs (AMD EPYC).", "Together these used 29 vCPU-minutes."]}}